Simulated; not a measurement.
{"formula": "ScCrTeO6", "space_group": "P-31c", "property": "dielectric response", "method": {"name": "r²SCAN+U (U = 1 eV on Cr) finite displacements for the vibrations and the Born charges, by forces and Berry phases, and HSE06 perturbation theory for the electronic permittivity, at 0 K, in its magnetic order and averaged over that order's domains", "program": "dft", "known_error": "In our tests of this method on magnetic insulators in which HSE06 gave a value, most of them with a U, the electronic permittivity was typically 5% from the measured one (12 crystals, whose mean errors reached 10%), and the static one typically 7% (15, many measured at room temperature, whose mean errors reached 21%)."}, "notes": ["Perturbation theory here doesn't take r²SCAN with spin, so the electronic permittivity is HSE06's, on the same structure.", "The indices and the reflectance, at normal incidence, hold well below the gap and above the vibrations, and the polarisability is by Clausius and Mossotti's relation. A single permittivity is a mean over directions, and the single index and the reflectance follow from the mean electronic permittivity. The principal indices are listed lowest first, and the birefringence is their spread.", "Tensors have x along a and y in the plane of a and b, and a Born tensor is that of the atom at its site's listed position, with a row for each direction of the field.", "The listed frequencies are harmonic, at Γ and transverse, with each degenerate set given once. Stability away from Γ wasn't calculated.", "The values leave out spin–orbit coupling.", "The remaining notes are on the crystal's structure and ground state.", "In our tests on oxides, the gap in r²SCAN with a U missed measured ones by 0.5 eV on average, and was about as often too wide as too narrow.", "r²SCAN+U can choose the wrong magnetic order, or give one to a crystal that really has none."], "structure": {"cell": {"a": 5.056, "c": 9.101}, "sites": [["Sc", "2b", 0, 0, 0], ["Cr", "2c", "1/3", "2/3", 0.25], ["Te", "2d", "2/3", "1/3", 0.25], ["O", "12i", 0.0085, 0.3537, 0.6341]], "relaxed_in": "r²SCAN+U (U = 1 eV on Cr)", "starting_structure": "a calculated one from the Open Quantum Materials Database"}, "values": {"static_permittivity": 13.7, "electronic_permittivity": 4.11, "ionic_permittivity": 9.56, "refractive_index": 2.03, "principal_refractive_indices": [1.922, 2.078, 2.078], "birefringence": 0.156, "reflectance_below_the_gap": 0.115, "electronic_polarisability_Å3_per_formula_unit": 12.2, "static_permittivity_tensor": [[13.9, 0, 0], [0, 13.9, 0], [0, 0, 13.2]], "electronic_permittivity_tensor": [[4.32, 0, 0], [0, 4.32, 0], [0, 0, 3.69]], "born_charges_e": [{"site": "Sc", "mean": 4.44, "tensor": [[4.21, -0.18, 0], [0.18, 4.21, 0], [0, 0, 4.9]]}, {"site": "Cr", "mean": 3.01, "tensor": [[3.45, 0, 0], [0, 3.45, 0], [0, 0, 2.13]]}, {"site": "Te", "mean": 5.29, "tensor": [[5.78, 0, 0], [0, 5.78, 0], [0, 0, 4.31]]}, {"site": "O", "mean": -2.12, "tensor": [[-2.31, -0.11, 0.45], [-0.04, -2.17, -0.69], [0.44, -0.84, -1.89]]}], "infrared_active_frequencies_cm-1": [205, 208, 237, 245, 249, 315, 350, 386, 480, 507, 520, 584, 599, 661], "permittivity_that_each_adds": [0.17, 0.64, 1.12, 1.8, 0.94, 0.61, 0.94, 0.0, 1.66, 0.58, 0.41, 0.12, 0.38, 0.19], "other_optical_frequencies_cm-1": [121, 162, 205, 297, 320, 352, 368, 383, 394, 424, 494, 516, 538, 580, 595, 597, 663, 720, 720, 749], "highest_polar_longitudinal_frequency_cm-1": 767}, "ground_state": {"method": "r²SCAN+U", "program": "dft", "energy_above_hull_meV_per_atom": 21, "magnetic_order": "antiferromagnetic"}, "notes_on_the_results": {"notes": ["Of the 9.56 that the ions add to the mean permittivity, 1.80 comes from the vibration at 245 cm⁻¹ (kinetic energy 72% Sc and 20% O), 1.66 from that at 480 cm⁻¹ (82% O and 17% Cr) and 1.12 from that at 237 cm⁻¹ (50% Sc and 41% O). The lowest vibration that adds 0.1 or more is at 205 cm⁻¹ (85% Sc and 11% O), and adds 0.17. The polar vibrations' mean frequency, weighted by what each adds and taken over inverse squares, is 294 cm⁻¹.", "The lowest optical vibration's kinetic energy is 50% Te, 30% O and 20% Cr, and the highest one's 81% O and 11% Te.", "The structure's symmetry forbids piezoelectricity.", "For comparison, the crystal was relaxed again and calculated wholly in PBEsol, with a U of 2.8 eV on Cr. Its volume there is 0.4% smaller. Its gap on the k-mesh is then 2.26 eV. That gives a mean electronic permittivity of 4.98 and a static one of 15.4, with the lowest vibration at 120 cm⁻¹. That relaxation, and any run in PBEsol with phonons or Berry phases, count in this record's times, but not in its values."]}, "run_times": {"this_property": ["r²SCAN+U finite-difference Γ-point phonons with their ground state (36 atoms, 45 k-points, spin-polarised): 22 min on 16 vCPUs (AMD EPYC).", "r²SCAN+U single point with Berry-phase polarisation, 28 runs (36 atoms, 96 k-points, spin-polarised): 43 s to 2.3 min each on 16 vCPUs, summing to 42 min.", "HSE06 single point (36 atoms, 12 k-points, spin-polarised): 51 s on 16 vCPUs (AMD EPYC).", "HSE06 DFPT permittivity and Born charges with their ground state (36 atoms, 12 k-points, further k-points of its own for the field's response, spin-polarised): 7.2 min on 32 vCPUs (AMD EPYC).", "PBEsol+U single point (36 atoms, 24 k-points, spin-polarised): 29 s on 4 vCPUs (AMD EPYC).", "PBEsol+U single point (36 atoms, 90 k-points, spin-polarised): 25 s on 16 vCPUs (AMD EPYC).", "PBEsol+U relaxation (36 atoms, 24 k-points, spin-polarised, 5 steps): 22 s on 16 vCPUs (AMD EPYC).", "PBEsol+U single point with band energies, 3 runs (36 atoms, 90 k-points, spin-polarised): from 25 s (bands at 20 k-points) to 45 s (bands at 47 k-points) on 16 vCPUs (AMD EPYC), summing to 97 s.", "PBEsol+U DFPT Γ-point phonons, permittivity and Born charges with their ground state (36 atoms, 45 k-points, further k-points of its own for the field's response, spin-polarised): 5.5 min on 16 vCPUs (AMD EPYC).", "Together these used 23 vCPU-hours."]}}